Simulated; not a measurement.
{"material": "amorphous Al₆₉Zr₁₇Mg₁₄ oxide", "family": "silicate glasses and oxynitrides", "design": {"base": "Al", "second": "Mg", "second_percent": 14, "third": "Zr", "third_percent": 17, "fourth": null, "fourth_percent": 0, "nitrogen": 0}, "nominal_atomic_percent": {"Al": 27.44, "Mg": 5.57, "O": 60.24, "Zr": 6.76}, "method": "One cell of this glass, which learned potentials quenched from the melt and DFT then relaxed. One cell's values scatter about the glass's. Springs kept the hot anions from pairing. So fast a quench leaves more disorder than a real glass has, and the composition may really crystallise or unmix. VASP then calculated the cells in r²SCAN+rVV10 at one k-point, without spin. A cell counts as relaxed if no force is over 0.15 eV/Å. A learned potential proposes how the ions follow a strain or a field, and directions in which it slides are pinned. That can leave one cell's modulus a fifth too high. The moduli are Voigt's averages, an upper bound. Neighbours are counted within 1.32 times the cation's usual distance to its three nearest anions, and their means are over the cations. The mean bond length averages each kind of bond's median. The formation energy is from the elements' crystals and molecules, whose runs had their own cutoff and k-meshes, with no correction. The electrons' responses are plain r²SCAN's. The spectrum is of independent electrons on a finer mesh, with the empty bands raised by HSE06's shift. Tauc's line is fitted where α is 30,000 to 200,000 per cm, and no gap is given where it ends well below the cells' lowest transitions. The index is at 633 nm, from ε∞ in a finite field, with that spectrum's dispersion.", "check_against_measurements": {"summary": "Against measurements on dense films and bulk glasses of oxides and oxynitrides, this method's mean error, and its root-mean-square error in a change, were: density 1% low and 5% (45 cases); Young's modulus 18% low and 21% (29 cases); index 1% high and 3% (34 cases); dielectric constant κ 3% low and 37% (76 cases); Tauc gap 13% low and 23% (31 cases, and 1 with no value). Over amorphous materials of all sorts, they were 1% high and 2% for 50 bond lengths, and 1% high and 13% for 53 coordination numbers. No formation energy or thermal conductivity was compared.", "properties": {"density": {"bar": "met", "least_change_taken_as_resolved": "12%"}, "Young's modulus": {"bar": "missed, with an error in a change of 21% (23% among films), against a bar of 11% and 64% for predicting no change", "least_change_taken_as_resolved": "26%"}, "refractive index": {"bar": "missed, with an error in a change of 4.1% among films, against a bar of 3.5% and 19% for predicting no change", "least_change_taken_as_resolved": "7%"}, "dielectric constant κ": {"bar": "missed, with an error in a change of 37% (45% among films), against a bar of 15% and 90% for predicting no change", "least_change_taken_as_resolved": "57%"}, "Tauc gap": {"bar": "missed, with an error in a change of 23%, against a bar of 9% and 39% for predicting no change", "least_change_taken_as_resolved": "26%"}, "mean bond length": {"bar": "missed, with an error in a change of 2.7% among films, against a bar of 2% and 22% for predicting no change", "least_change_taken_as_resolved": "4%"}, "mean coordination number": {"bar": "missed, with an error in a change of 13% (15% among films), against a bar of 10% and 69% for predicting no change", "least_change_taken_as_resolved": "17%"}}}, "atoms_in_the_cell": {"Al": 28, "Mg": 6, "O": 62, "Zr": 7}, "density_g_per_cm3": 3.604, "youngs_modulus_gpa": 129.214, "mean_coordination": 4.927, "mean_bond_length_angstrom": 1.917, "formation_energy_ev_per_atom": -3.269, "static_dielectric_constant": 11.795, "refractive_index": 1.78, "tauc_gap_ev": 5.767, "bulk_modulus_gpa": 115.282, "shear_modulus_gpa": 49.198, "electronic_dielectric_constant": 3.103, "hse06_gap_between_levels_at_gamma_ev": 5.654, "failures": [], "structure_from_the_learned_potential": {"cubic_cell_side_angstrom": 10.532, "positions_angstrom": {"Al": [[8.195, 5.024, 9.539], [8.832, 6.053, 3.713], [7.293, 3.206, 7.485], [6.323, 4.799, 5.154], [0.822, 5.201, 4.596], [5.754, 3.371, 10.371], [0.458, 7.763, 6.498], [6.876, 7.781, 2.002], [4.621, 2.433, 6.593], [5.065, 5.998, 0.086], [7.788, 3.453, 2.519], [4.432, 6.187, 2.966], [1.077, 10.252, 1.814], [8.397, 9.384, 7.172], [6.053, 1.257, 1.374], [2.43, 8.75, 4.104], [5.249, 7.267, 7.398], [3.575, 3.835, 4.097], [2.25, 7.103, 1.764], [4.805, 9.92, 2.99], [10.385, 2.12, 3.445], [2.056, 1.851, 7.397], [9.047, 0.87, 0.999], [5.382, 10.402, 7.375], [10.086, 1.517, 6.322], [4.483, 8.695, 0.148], [2.9, 3.9, 1.336], [2.582, 1.373, 4.178]], "Mg": [[2.869, 8.785, 7.498], [10.407, 4.903, 1.619], [8.656, 6.257, 7.054], [7.792, 0.998, 9.162], [0.302, 6.697, 9.543], [9.909, 8.001, 1.984]], "O": [[1.255, 3.684, 0.837], [5.853, 8.542, 3.43], [1.478, 1.482, 5.633], [5.722, 6.381, 1.79], [4.217, 1.184, 7.872], [1.95, 0.086, 7.954], [0.678, 6.752, 0.945], [3.877, 2.357, 4.988], [4.103, 10.02, 1.342], [6.697, 2.614, 9.011], [5.016, 4.829, 3.919], [1.138, 5.051, 8.804], [5.886, 3.743, 6.537], [9.76, 1.306, 9.917], [9.445, 1.302, 4.661], [9.017, 9.209, 9.034], [7.568, 9.807, 5.556], [3.369, 10.268, 4.005], [3.411, 7.549, 3.317], [8.26, 1.988, 6.701], [0.924, 8.118, 8.229], [7.42, 0.58, 0.525], [3.561, 7.239, 0.515], [4.224, 4.374, 0.19], [6.908, 10.1, 8.216], [1.611, 10.335, 0.145], [4.04, 9.456, 9.175], [4.829, 1.773, 0.184], [6.03, 0.696, 3.059], [9.089, 2.19, 2.196], [3.503, 6.695, 7.544], [7.145, 7.707, 7.34], [6.536, 2.985, 1.433], [0.017, 6.38, 3.564], [3.15, 3.362, 7.22], [1.41, 8.696, 2.592], [2.905, 5.421, 2.295], [9.884, 10.002, 1.588], [6.551, 5.002, 10.13], [7.915, 5.748, 5.174], [2.483, 4.88, 5.028], [1.796, 8.489, 5.674], [8.301, 4.529, 7.846], [9.849, 10.514, 7.174], [0.513, 5.952, 6.246], [5.626, 6.453, 5.787], [5.509, 7.148, 9.244], [3.13, 2.82, 2.732], [6.164, 8.712, 0.631], [0.358, 2.547, 7.559], [4.797, 8.893, 6.689], [9.404, 4.229, 10.479], [8.884, 6.595, 9.098], [8.137, 7.637, 3.381], [5.812, 1.105, 6.113], [2.16, 2.217, 9.32], [0.22, 3.767, 3.813], [8.287, 7.574, 0.894], [9.298, 8.008, 6.269], [1.204, 1.053, 2.962], [7.193, 3.26, 4.194], [8.548, 4.984, 2.409]], "Zr": [[2.338, 5.184, 7.188], [7.328, 1.266, 4.858], [7.473, 8.09, 9.635], [0.306, 10.11, 8.981], [6.959, 7.935, 5.126], [0.393, 3.259, 9.546], [3.346, 0.706, 9.851]]}}, "structure_relaxed_by_dft": {"cubic_cell_side_angstrom": 10.526, "positions_angstrom": {"Al": [[8.189, 5.024, 9.542], [8.837, 6.039, 3.721], [7.294, 3.203, 7.478], [6.325, 4.788, 5.15], [0.825, 5.198, 4.598], [5.751, 3.373, 10.364], [0.458, 7.76, 6.499], [6.881, 7.772, 1.999], [4.62, 2.437, 6.594], [5.064, 5.999, 0.085], [7.776, 3.452, 2.516], [4.437, 6.187, 2.975], [1.076, 10.247, 1.81], [8.391, 9.378, 7.166], [6.03, 1.249, 1.369], [2.428, 8.747, 4.106], [5.244, 7.266, 7.391], [3.573, 3.829, 4.084], [2.248, 7.09, 1.772], [4.812, 9.918, 3.002], [10.38, 2.12, 3.437], [2.043, 1.85, 7.382], [9.032, 0.87, 0.996], [5.384, 10.405, 7.366], [10.078, 1.519, 6.304], [4.472, 8.699, 0.159], [2.9, 3.891, 1.327], [2.58, 1.375, 4.171]], "Mg": [[2.87, 8.779, 7.492], [10.397, 4.893, 1.61], [8.662, 6.248, 7.058], [7.786, 0.996, 9.159], [0.307, 6.693, 9.542], [9.903, 7.996, 1.994]], "O": [[1.251, 3.681, 0.835], [5.855, 8.534, 3.424], [1.468, 1.481, 5.621], [5.721, 6.376, 1.792], [4.216, 1.182, 7.874], [1.951, 0.081, 7.93], [0.679, 6.743, 0.95], [3.87, 2.357, 4.989], [4.129, 10.039, 1.347], [6.697, 2.613, 9.006], [5.013, 4.824, 3.923], [1.129, 5.051, 8.797], [5.883, 3.75, 6.544], [9.747, 1.305, 9.914], [9.438, 1.29, 4.646], [9.022, 9.205, 9.029], [7.558, 9.802, 5.554], [3.371, 10.263, 4.005], [3.401, 7.534, 3.333], [8.259, 1.993, 6.682], [0.92, 8.116, 8.228], [7.404, 0.572, 0.522], [3.562, 7.24, 0.528], [4.218, 4.376, 0.178], [6.905, 10.095, 8.213], [1.609, 10.317, 0.141], [4.023, 9.441, 9.172], [4.814, 1.788, 0.177], [6.039, 0.699, 3.064], [9.077, 2.19, 2.193], [3.499, 6.699, 7.533], [7.147, 7.715, 7.333], [6.529, 2.976, 1.429], [0.025, 6.384, 3.571], [3.147, 3.355, 7.226], [1.416, 8.695, 2.587], [2.912, 5.408, 2.295], [9.875, 10.0, 1.594], [6.549, 4.999, 10.13], [7.915, 5.738, 5.179], [2.482, 4.864, 5.031], [1.791, 8.49, 5.675], [8.31, 4.521, 7.851], [9.836, 10.515, 7.165], [0.514, 5.949, 6.247], [5.63, 6.45, 5.783], [5.507, 7.135, 9.226], [3.134, 2.805, 2.721], [6.156, 8.694, 0.626], [0.346, 2.555, 7.545], [4.794, 8.896, 6.687], [9.391, 4.223, 10.482], [8.875, 6.596, 9.097], [8.139, 7.62, 3.382], [5.816, 1.114, 6.116], [2.138, 2.202, 9.308], [0.218, 3.769, 3.811], [8.295, 7.582, 0.892], [9.294, 8.005, 6.263], [1.202, 1.055, 2.953], [7.184, 3.262, 4.194], [8.544, 4.98, 2.412]], "Zr": [[2.338, 5.179, 7.189], [7.331, 1.259, 4.845], [7.459, 8.095, 9.624], [0.306, 10.111, 8.964], [6.966, 7.924, 5.125], [0.381, 3.259, 9.535], [3.344, 0.708, 9.835]]}}, "run_times": ["melt and quench on the learned potential PET-MAD-S 1.6 (with VASP's single points, to correct its pressure), 6 runs (100 to 103 atoms): 2,466 to 7,815 s each on 4 vCPUs (AMD EPYC, Intel Xeon).", "r²SCAN+rVV10 relaxation in VASP, 6 runs (100 to 103 atoms): 227 to 429 s each on 16 vCPUs (AMD EPYC).", "r²SCAN response to a field in VASP, 4 runs (101 to 103 atoms): 1,350 to 1,938 s each on 16 vCPUs (AMD EPYC).", "r²SCAN+rVV10 force constants in VASP, 4 runs (101 to 103 atoms): 425 to 646 s each on 16 vCPUs (AMD EPYC, Intel Xeon).", "r²SCAN+rVV10 elastic constants in VASP, 6 runs (100 to 103 atoms): 569 to 1,591 s each on 16 vCPUs (AMD EPYC).", "HSE06 levels in VASP, 4 runs (101 to 103 atoms): 161 to 331 s each on 16 vCPUs (AMD EPYC, Intel Xeon).", "r²SCAN optical spectrum in VASP, 4 runs (101 to 103 atoms): 376 to 798 s each on 16 vCPUs (AMD EPYC, Intel Xeon)."]}